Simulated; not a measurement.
{"formula": "Y6AlS5", "space_group": "C2/m", "property": "Bader charges", "method": {"name": "r²SCAN, with Bader's analysis of the density", "program": "our DFT code", "known_error": "In our tests on over 100 crystals, our DFT code's and VASP's mean charges of an element differed by 0.01 e in the median, and by about 0.3 e at most, in perchlorates, where our DFT code's match a calculation with all the electrons."}, "notes": ["A Bader charge is not an oxidation state: in a salt it's usually smaller, and in an alloy it also counts how the atoms share the space.", "Our own script averages the atoms' charges, and gives any maximum of the density on a bond between two like atoms of a non-metal or metalloid to those atoms.", "Electrons between the atoms, as in an electride, count as an atom's unless the density has a maximum there."], "values": {"mean_charges_e": {"Y": 1.69, "Al": -1.93, "S": -1.64}, "mean_basin_volumes_Å3": {"Y": 15.9, "Al": 32.6, "S": 27.7}}, "structure": {"cell": {"a": 6.904, "b": 11.919, "c": 6.877, "beta": 109.45}, "sites": [["Y", "4i", 0.2518, 0, 0.75], ["Y", "8j", 0.2489, 0.3325, 0.7492], ["Al", "2a", 0, 0, 0], ["S", "2d", 0, 0.5, 0.5], ["S", "4g", 0, 0.3335, 0], ["S", "4h", 0, 0.167, 0.5]], "relaxed_in": "r²SCAN", "starting_structure": "a calculated one from the Alexandria database"}, "ground_state": {"method": "r²SCAN", "program": "our DFT code", "energy_above_hull_meV_per_atom": 34, "magnetic_order": "none"}, "run_times": {"this_property": ["Our DFT code, r²SCAN single point with Bader charges (12 atoms, 7×7×7 k-mesh): 11 s on 16 vCPUs (AMD EPYC)."]}}